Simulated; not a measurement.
{"formula": "La2ONCl", "space_group": "C2/m", "property": "effective masses", "method": {"name": "r²SCAN without spin–orbit coupling or phonons, as the bare bands' conductivity masses, averaged over each edge's carriers at 300 K", "program": "The DFT code and BoltzTraP2 26.3.1", "known_error": "In our tests against HSE06 with spin–orbit coupling, r²SCAN's mean masses were 8% off for the electrons of 12 semiconductors and 13% off for the holes of nine, which were mostly too light."}, "notes": ["A carrier's mass is the harmonic mean over directions.", "The distance to the next band is the least at one k-point, among the states within 0.1 eV of the edge.", "Coordinates of k are in the reciprocal axes of the conventional cell.", "The remaining notes are on the crystal's structure and ground state.", "The gap in r²SCAN is typically 20 to 30% too narrow, by our tests."], "values": {"electron_mass_mₑ": 1.6, "electron_masses_by_direction_mₑ": {"at 3° from c": 0.89, "along b": 1.8, "at 3° from the normal to the bc plane": 5.1}, "electron_density_of_states_mass_mₑ": 3.4, "effective_density_of_conduction_states_at_300_K_per_cm3": 1.6e+20, "conduction_bottom_at": "Γ", "distance_to_the_next_conduction_band_eV": 0.66, "hole_mass_mₑ": 2.2, "hole_masses_by_direction_mₑ": {"along b": 0.99, "along a": 3.7, "normal to the ab plane": 15}, "hole_density_of_states_mass_mₑ": 4.6, "effective_density_of_valence_states_at_300_K_per_cm3": 2.5e+20, "valence_top_at": "near k = (0.99, 0.43, −0.49)", "distance_to_the_next_valence_band_eV": 0.05}, "structure": {"cell": {"a": 13.634, "b": 4.086, "c": 10.106, "beta": 128.63}, "sites": [["La", "4i", 0.0635, 0, 0.3103], ["La", "4i", 0.3301, 0, 0.9395], ["O", "4i", 0.4347, 0, 0.8027], ["N", "4i", 0.1361, 0, 0.9122], ["Cl", "4i", 0.3307, 0, 0.3871]], "relaxed_in": "r²SCAN", "starting_structure": "a calculated one from the Alexandria database"}, "ground_state": {"method": "r²SCAN", "program": "dft", "energy_above_hull_meV_per_atom": 32, "magnetic_order": "none"}, "run_times": {"this_property": ["r²SCAN single point with band energies, 2 runs (10 atoms, 48 k-points): 10 s (bands at 1 k-point) and 16 s (bands at 69 k-points) on 4 vCPUs (AMD EPYC).", "r²SCAN single point with band energies, 4 runs (10 atoms, 48 k-points): from 6 s (bands at 287 k-points) to 9 s (bands at 320 k-points) on 16 vCPUs (AMD EPYC), summing to 29 s.", "BoltzTraP2, band interpolation and Boltzmann transport (10 atoms, 4 bands, 584 irreducible k-points): 6 s on 4 vCPUs (AMD EPYC).", "Together these used 9.9 vCPU-minutes."]}}